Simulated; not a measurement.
{"formula": "SmPd2Ge2", "space_group": "I4/mmm", "property": "phonon-limited electrical resistivity", "method": {"name": "Harmonic phonons and their coupling to the electrons by linear response in r²SCAN, without spin–orbit coupling, and then the Boltzmann equation, whose result our own script scales to the converged plasma energy", "program": "our DFT code", "known_error": "In our tests it gave 0.35 to 1.6 times the measured resistivities of 37 compounds, and typically 0.85 times, but no crystal in those tests has 4f moments."}, "notes": ["The mesh of phonons stands for a supercell 12 Å wide. The electrons' smearing of 0.4 eV, with which the phonons were calculated, can hide a weak charge-density wave. For the sums over the Fermi surface, the phonons and their coupling were interpolated onto a much denser mesh.", "The resistivity that is given without an axis is the inverse of the conductivity's mean over directions, the mean free path is a mean too, and the plasma energy a root mean square.", "Spin fluctuations are left out, and if they are strong here they would add to the resistivity. The 4f moments of Sm, which would scatter the carriers too, are left out.", "In our tests on 20 superconductors, λ in r²SCAN was typically 1.5 times the value inferred from experiment.", "The remaining notes are on the crystal's structure and ground state.", "Sm is calculated as trivalent, with its 4f electrons held in the core, so their moment and levels are left out. Its PAW file is pslibrary's, regenerated with an added f projector that was set by agreement with VASP."], "caution": "Some of these results are doubtful; see the notes after them.", "structure": {"cell": {"a": 4.276, "c": 10.142}, "sites": [["Sm", "2a", 0, 0, 0], ["Pd", "4d", 0, 0.5, 0.25], ["Ge", "4e", 0, 0, 0.3792]], "relaxed_in": "r²SCAN", "starting_structure": "a calculated one from the Materials Project"}, "values": {"resistivity_300K_microohm_cm": 20, "resistivity_by_axis_300K_microohm_cm": {"a": 30, "c": 12}, "resistivity_rise_300K_percent_per_K": 0.35, "resistivity_77K_microohm_cm": 4.0, "resistivity_of_8nm_wire_along_best_of_three_axes_300K_microohm_cm": 19, "current_weighted_mean_free_path_300K_nm": 6.5, "drude_lifetime_300K_fs": 8.0, "electronic_thermal_conductivity_by_wiedemann_franz_300K_W_per_m_K": 36, "plasma_energy_eV": 5.5, "plasma_energy_by_axis_eV": {"a": 4.7, "c": 6.8}, "root_mean_square_fermi_speed_1e6_m_per_s": 0.7, "states_of_both_spins_at_fermi_level_per_eV_per_atom": 0.44, "electron_phonon_coupling_lambda": 0.51, "transport_electron_phonon_coupling": 0.53, "phonon_energy_below_which_half_of_the_transport_coupling_lies_meV": 10, "phonon_energy_below_which_half_of_the_resistivity_at_77K_lies_meV": 9.0}, "ground_state": {"method": "r²SCAN", "program": "our DFT code", "energy_above_hull_meV_per_atom": 0, "magnetic_order_without_4f_moments": "none"}, "notes_on_the_results": {"notes": ["The density of states is averaged over much less than 0.1 eV, and a mean over that range differs from it.", "In μΩ cm, the resistivity is 1207 times the transport coupling, λ_tr, over the square of the plasma energy in eV, times 0.98 for how fully 300 K excites the phonons, and times 0.97 for the rest: the current favours the states that scatter least, and the bands change within kT of the Fermi level. The rise with temperature and the value at 77 K are by Ziman's formula, which at 77 K lay 10 to 80% above the full Boltzmann equation in our tests.", "The wire is a square one along c, the best of three directions at right angles, whose walls scatter every electron diffusely. Wires in other directions may differ: in our two tests on cubic metals, they gave up to 7% more in NiAl, and about twice as much in ReO₃.", "The mean free path isn't scaled to the converged plasma energy, and its convergence with the mesh for the Fermi surface wasn't checked. With an eighth of the points on the mesh for the Fermi surface, the resistivity comes out within 1%, and the wire's differs by 1%. The full mesh's density of states is within 3% of the converged one. The phonons' own mesh wasn't refined. At q = (0.5, 0, 0.5) in the reciprocal axes of the cell that is given, where a distortion would double the primitive cell, the phonons are merely interpolated, so an instability there could be missed.", "The remaining notes are on the crystal's structure and ground state.", "Learned potentials relaxed some other structures of this formula and put them higher, and DFT didn't calculate them, so one may still be lower."]}, "run_times": {"this_property": ["Our DFT code, r²SCAN single point, 2 runs (5 atoms): 8 s (128 k-points) and 12 s (972 k-points) on 4 vCPUs (Intel Xeon).", "Our DFT code, r²SCAN relaxation (5 atoms, 400 k-points, 5 steps): 18 s on 4 vCPUs (Intel Xeon).", "Our DFT code, r²SCAN DFPT electron–phonon coupling with its ground state, Boltzmann resistivity and Eliashberg equations (5 atoms, 432 k-points, 16-point q-mesh, 8,192-point fine k- and q-mesh): 24 min on 16 vCPUs (AMD EPYC).", "Together these used 6.4 vCPU-hours."]}}